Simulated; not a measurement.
{"formula": "InSb3(PO4)6", "space_group": "Pc", "property": "relaxed structure and formation energy", "method": {"name": "r²SCAN", "program": "dft", "known_error": "On oxides and halides in our tests, it missed measured formation enthalpies by 0.07 eV per atom and volumes by 1% on average. Its competing phases and elements may have used any of our builds. Put on one zero, their energies agreed within 0.13 meV per atom in nine of ten, but about one magnetic run in fifty ended in another state."}, "notes": ["A learned potential took the relaxation's first steps, and DFT finished it. No distortion of lower symmetry was looked for, except any that an order of spins or orbitals brings, so the crystal may be unstable against one.", "The values with spin–orbit coupling rest on a further run, with no atom moved. All the others leave it out.", "The hull is built from a list of measured and predicted phases of these elements, in the same method. Most of those were relaxed by a learned potential and then loosely by DFT, which in a few left the potential's cell as it was.", "A label such as Sb1 counts that element's sites, in the structure's order.", "Our list of phases has no other structure of this formula, so none was compared.", "The relaxed crystal is itself among the listed phases, one from the Materials Project.", "The gap in r²SCAN is typically 20 to 30% too narrow, by our tests."], "structure": {"cell": {"a": 8.405, "b": 8.674, "c": 14.408, "beta": 124.67}, "sites": [["In", "2a", 0.0014, 0.2202, 0.002], ["Sb", "2a", 0.2385, 0.2186, 0.7387], ["Sb", "2a", 0.5085, 0.2818, 0.508], ["Sb", "2a", 0.7396, 0.2828, 0.2377], ["P", "2a", 0.1118, 0.1379, 0.4687], ["P", "2a", 0.3479, 0.3694, 0.9783], ["P", "2a", 0.4131, 0.1315, 0.2694], ["P", "2a", 0.6177, 0.3751, 0.7652], ["P", "2a", 0.8308, 0.0051, 0.6206], ["P", "2a", 0.9124, 0.4976, 0.6313], ["O", "2a", 0.0657, 0.0287, 0.9407], ["O", "2a", 0.1119, 0.4203, 0.6843], ["O", "2a", 0.2003, 0.1729, 0.5938], ["O", "2a", 0.2102, 0.3775, 0.0125], ["O", "2a", 0.2166, 0.1871, 0.1781], ["O", "2a", 0.2598, 0.1823, 0.4416], ["O", "2a", 0.2763, 0.2496, 0.8834], ["O", "2a", 0.3728, 0.4755, 0.434], ["O", "2a", 0.405, 0.0359, 0.8041], ["O", "2a", 0.4777, 0.3324, 0.7977], ["O", "2a", 0.5083, 0.2313, 0.377], ["O", "2a", 0.5086, 0.3511, 0.6367], ["O", "2a", 0.5538, 0.3164, 0.0754], ["O", "2a", 0.56, 0.1333, 0.236], ["O", "2a", 0.6383, 0.0869, 0.5834], ["O", "2a", 0.643, 0.4477, 0.2853], ["O", "2a", 0.7635, 0.3666, 0.5727], ["O", "2a", 0.8018, 0.2855, 0.8302], ["O", "2a", 0.8277, 0.054, 0.0224], ["O", "2a", 0.8609, 0.121, 0.2054], ["O", "2a", 0.8747, 0.3844, 0.0461], ["O", "2a", 0.909, 0.4365, 0.2308], ["O", "2a", 0.9352, 0.2474, 0.3994], ["O", "2a", 0.9997, 0.1179, 0.6959]], "relaxed_in": "r²SCAN", "before_relaxation": {"source": "a calculated one from the Materials Project", "space_group": "Pc", "cell": {"a": 8.536, "b": 8.742, "c": 14.632, "beta": 124.82}, "sites": [["In", "2a", 0, 0.2184, 0], ["Sb", "2a", 0.2385, 0.2173, 0.7387], ["Sb", "2a", 0.5081, 0.284, 0.508], ["Sb", "2a", 0.741, 0.2841, 0.2388], ["P", "2a", 0.1136, 0.1391, 0.4694], ["P", "2a", 0.346, 0.3674, 0.9781], ["P", "2a", 0.4131, 0.1332, 0.2698], ["P", "2a", 0.6181, 0.3718, 0.7645], ["P", "2a", 0.8298, 0.0056, 0.621], ["P", "2a", 0.9118, 0.4976, 0.6286], ["O", "2a", 0.0673, 0.0275, 0.9397], ["O", "2a", 0.1119, 0.421, 0.6846], ["O", "2a", 0.2012, 0.1708, 0.594], ["O", "2a", 0.2048, 0.3778, 0.0087], ["O", "2a", 0.2176, 0.1833, 0.175], ["O", "2a", 0.2602, 0.1842, 0.4425], ["O", "2a", 0.2767, 0.2473, 0.8838], ["O", "2a", 0.3722, 0.4783, 0.434], ["O", "2a", 0.4077, 0.0341, 0.8067], ["O", "2a", 0.4763, 0.333, 0.7956], ["O", "2a", 0.4992, 0.2381, 0.3737], ["O", "2a", 0.5077, 0.3562, 0.6361], ["O", "2a", 0.5491, 0.3129, 0.0761], ["O", "2a", 0.5656, 0.1344, 0.2419], ["O", "2a", 0.6369, 0.0873, 0.5818], ["O", "2a", 0.6555, 0.4526, 0.2913], ["O", "2a", 0.7639, 0.3662, 0.5707], ["O", "2a", 0.7956, 0.2748, 0.8263], ["O", "2a", 0.8276, 0.0568, 0.0246], ["O", "2a", 0.858, 0.1164, 0.2073], ["O", "2a", 0.8759, 0.3871, 0.0428], ["O", "2a", 0.9087, 0.4342, 0.2269], ["O", "2a", 0.9396, 0.2506, 0.4008], ["O", "2a", 0.9969, 0.1198, 0.6951]]}}, "values": {"formation_energy_eV_per_atom": -2.08, "energy_above_hull_meV_per_atom": 0, "cohesive_energy_eV_per_atom": 4.98, "band_gap_eV": 3.75, "gap_is_direct": true, "least_direct_gap_eV": 3.75, "density_g_per_cm3": 4.04, "volume_Å3_per_atom": 12.7, "magnetic_order": "none", "formation_energy_with_spin_orbit_eV_per_atom": -2.076, "band_gap_with_spin_orbit_eV": 3.76, "least_direct_gap_with_spin_orbit_eV": 3.76, "dimensions_of_bonding": 3, "is_polar": true, "nearest_neighbours_Å": {"P–O": 1.49, "Sb–O": 1.93, "In–O": 2.08}, "neighbours": {"In": "6 O at 2.08 to 2.19 Å [InO₆ octahedron, angles 83 to 101°]", "Sb1, Sb2 and Sb3": "6 O at 1.93 to 1.99 Å [SbO₆ octahedron, angles 85 to 97°]", "P1, P2, P3, P4, P5 and P6": "4 O at 1.49 to 1.56 Å", "O1, O4, O5, O18, O19 and O21": "1 P at 1.49 to 1.50 Å and 1 In at 2.08 to 2.19 Å (P–O–In 134 to 149°)", "O2, O3, O6, O7, O8, O9, O10, O11, O12, O13, O14, O15, O16, O17, O20, O22, O23 and O24": "1 P at 1.54 to 1.56 Å and 1 Sb at 1.93 to 1.99 Å (P–O–Sb 133 to 164°)"}, "lowest_mixture_of_other_formulas": [{"formula": "InSb(P2O7)2", "space_group": "Pna2_1", "share_of_atoms": 0.588, "formation_energy_eV_per_atom": -2.165, "structure_is_from": "the Materials Project"}, {"formula": "SbO(PO4)", "space_group": "C2/c", "share_of_atoms": 0.412, "formation_energy_eV_per_atom": -1.939, "structure_is_from": "the Materials Project"}], "energy_above_that_mixture_meV_per_atom": -8}, "notes_on_the_results": {"notes": ["Through its 6 O, In shares corners with 6 P. Through its 6 O, each Sb shares corners with 6 P. Through its 4 O, each P shares corners with 1 In and 3 Sb.", "The formation energy is relative to tetragonal In, rhombohedral Sb, black P (measured enthalpies usually start from red P or else from white P, which lies higher) and O₂ molecules.", "No moments survive from a start with parallel spins.", "The band gap is direct, at Γ. The valence bands are as high at a point near k = (0.22, 0, −0.56), to within 0.01 eV. Here k is in the reciprocal axes of the conventional cell."]}, "run_times": {"relaxation_and_ground_state": ["The learned potential PET-MAD, first guess at the structure, which DFT may not use (68 atoms): 41 s on 4 vCPUs (AMD EPYC).", "r²SCAN single point (68 atoms, 12 k-points, spin-polarised): 2.1 min on 4 vCPUs (Intel Xeon 6975P-C).", "r²SCAN single point, 2 runs (68 atoms): 11 s (8 k-points) and 47 s (54 k-points) on 16 vCPUs (AMD EPYC).", "r²SCAN relaxation (68 atoms, 12 k-points, 6 steps): 87 s on 4 vCPUs (Intel Xeon Platinum 8488C).", "r²SCAN single point with band energies, 2 runs (68 atoms, 12 k-points): 34 s (bands at 22 k-points) and 1.9 min (bands at 59 k-points) on 16 vCPUs (AMD EPYC).", "r²SCAN+SOC single point with band energies (68 atoms, 8 k-points, bands at 13 k-points): 1.9 min on 16 vCPUs (AMD EPYC).", "Together these used 1.7 vCPU-hours."]}}